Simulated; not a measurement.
{"conductor": "Rh (fcc)", "space_group": "Fm-3m (225)", "shape": "a free-standing (110) film", "atoms_in_the_bare_cut's_repeat": "Rh9", "cover_on_the_upper_face": "N", "nominal_thickness_nm_at_r²SCAN's_lattice": 1.21, "series": ["The (110) films of Rh (fcc), with N on the upper face", "Covers on the 1.21 nm (110) film of Rh (fcc)"], "about": "The ballistic conductance counts the channels that are open along the current, with the atoms at rest. It's the most that this perfect periodic structure could pass, with ideal contacts, and isn't a resistivity: a real line conducts far less once it's longer than a mean free path, and roughness can scatter its surface's states most.", "method": "Plane-wave PAW DFT in VASP, in r²SCAN, PBEsol and RPBE, at 450 eV, with the datasets N and Rh_pv, about 13 Å of vacuum and no dipole correction. The structure is r²SCAN's, and in PBEsol and RPBE it's scaled evenly to that method's own bulk volume, without being relaxed again. The self-consistent run, which gives the work function, has a Gaussian smearing of 0.06 eV, and k-points that span 60 Å or more. In its fixed potential we took the bands and their slopes at 204 k-points in r²SCAN. Our own script then continued each level linearly across its cell of that mesh, found the chemical potential at 300 K, and averaged the number of open channels over the electrons' energies. The bulk's values are calculated likewise, along the same direction. The nominal thickness is that of a layer that holds the conductor's atoms at the bulk's mean volume for an atom. The adsorption energy is over the bare film and half of a molecule of N2, at 0 K and with no zero-point energy, so a negative one binds. 1 fΩ m² is 10⁻¹⁵ Ω m², and one quantum is 77.5 µS.", "structure_found_by": "It's a flat cut through the crystal. It keeps r²SCAN's bulk lattice along its plane, in the shortest repeat. PBEsol relaxed all its atoms, both as cut and from a shaken start with no symmetry. The shaken one ended no lower, to within 5 meV, so r²SCAN then relaxed the other. Longer repeats and other packings weren't searched, so it needn't be the lowest form, and a real film might reconstruct or break up. One N atom in each repeat was then set on the upper face at 6 places in turn, and the whole film was shaken and relaxed in PBEsol. Those ended up to 1.36 eV apart, and r²SCAN relaxed the lowest, in any symmetry that it nearly had and that cost it no energy. It did the same for the next that was over 0.02 eV higher, and this is the lower of the two. Other coverages, other orders and starts beneath the face weren't tried. The cover has one atom in each repeat of the bare film, or 9.8 per nm². It's perfectly ordered, so it changes the bands but scatters nothing. Its atoms lie 2.7 Å apart, in rows that are 3.8 Å apart and run at 0° to [1-10] and 90° to [001]. r²SCAN's relaxation has 0.1 eV of smearing, and k-points that span 40 Å or more. With those it also tried a start with parallel moments and one with mixed signs. The cell is 0.009 eV lower with moments, so it was relaxed again with them, and the other methods start from those. Each method's final run also started from larger moments, whose state is taken, with no further relaxation, if it's over 3 meV lower. Another magnetic order may be lower still. The bare film, with which it's compared, is magnetic.", "tests": "Our sums gave free electrons' exact conductance within 1% in one, two and three dimensions, but they can miscount at a node or a small gap, usually upwards, unless the mesh there is very fine. Several metals' bulk conductances are within about 1% of those that a second code, our DFT code, gave by another method, and CoSi's and CuAl2's within 3%. A finer mesh moved most tested bulks' by at most about 1%. In seven films, of Cu, Ru, Mo, NiAl, MoP, CoSi and NbAs, a cutoff of 600 eV, 5 Å more vacuum, denser k-points or a finer mesh for the bands moved r²SCAN's conductance by at most 1.1%, its excess energy by 0.4% and its work function by 0.03 eV (0.7%). ", "lab_check": "The conductance hasn't been checked against measurements. The work functions missed our check, on 24 clean faces of ten elements, in films of 1.5 nm or more, against Derry, Kern and Worth's recommended values (as arXiv:1902.07811 quotes them). On average r²SCAN's were 0.28 eV (5.9%) off, PBEsol's 0.20 eV (4.2%) and RPBE's 0.41 eV (8.7%), mostly too low, where our mark was 5%. Their changes between faces were 38 to 43% off, against a mark of 35%, though about 89% had the right sign.", "doubts": ["Some of these results are doubtful; see the notes after them."], "results": {"r²SCAN": {"ballistic_conductance_along": {"[1-10]": {"in_quanta_of_2e2_over_h_per_nm_of_width": 22.8, "per_area_of_the_cross_section_per_fOhm_m2": 1.46, "the_bulk's_per_fOhm_m2": 2.31, "over_the_bulk's": 0.631, "over_the_bare_film's": 0.875, "quanta_with_the_chemical_potential_shifted_by_eV": {"-0.2": 24.6, "-0.1": 23.0, "+0.1": 22.5, "+0.2": 21.5}, "percent_in_the_up_spin": 52, "conductivity_over_the_bulk's_if_all_states_had_one_lifetime": 0.394}, "[001]": {"in_quanta_of_2e2_over_h_per_nm_of_width": 16.6, "per_area_of_the_cross_section_per_fOhm_m2": 1.06, "the_bulk's_per_fOhm_m2": 2.38, "over_the_bulk's": 0.446, "over_the_bare_film's": 0.729, "quanta_with_the_chemical_potential_shifted_by_eV": {"-0.2": 18.3, "-0.1": 17.7, "+0.1": 16.5, "+0.2": 16.1}, "percent_in_the_up_spin": 52, "conductivity_over_the_bulk's_if_all_states_had_one_lifetime": 0.197}}, "density_of_states_at_the_chemical_potential_per_eV_and_atom_of_the_conductor": 1.46, "the_bulk's_density_of_states": 1.23, "mean_of_the_two_faces'_work_functions_eV": 4.84, "adsorption_energy_eV_per_atom": -0.05, "moments_in_the_atoms'_spheres_muB": {"least": -0.26, "most": 0.79, "sum": 0.65}}, "PBEsol": {"lengths_scaled_by": 0.9935, "ballistic_conductance_along": {"[1-10]": {"in_quanta_of_2e2_over_h_per_nm_of_width": 23.4, "per_area_of_the_cross_section_per_fOhm_m2": 1.5, "the_bulk's_per_fOhm_m2": 2.33, "over_the_bulk's": 0.647, "over_the_bare_film's": 0.857, "quanta_with_the_chemical_potential_shifted_by_eV": {"-0.2": 25.1, "-0.1": 25.0, "+0.1": 22.2, "+0.2": 23.1}, "conductivity_over_the_bulk's_if_all_states_had_one_lifetime": 0.399}, "[001]": {"in_quanta_of_2e2_over_h_per_nm_of_width": 17.4, "per_area_of_the_cross_section_per_fOhm_m2": 1.12, "the_bulk's_per_fOhm_m2": 2.39, "over_the_bulk's": 0.47, "over_the_bare_film's": 0.694, "quanta_with_the_chemical_potential_shifted_by_eV": {"-0.2": 17.6, "-0.1": 18.6, "+0.1": 15.4, "+0.2": 16.7}, "conductivity_over_the_bulk's_if_all_states_had_one_lifetime": 0.198}}, "density_of_states_at_the_chemical_potential_per_eV_and_atom_of_the_conductor": 1.6, "the_bulk's_density_of_states": 1.24, "mean_of_the_two_faces'_work_functions_eV": 4.99, "adsorption_energy_eV_per_atom": -0.29, "moments_in_the_atoms'_spheres_muB": "none"}, "RPBE": {"lengths_scaled_by": 1.0128, "ballistic_conductance_along": {"[1-10]": {"in_quanta_of_2e2_over_h_per_nm_of_width": 22.8, "per_area_of_the_cross_section_per_fOhm_m2": 1.44, "the_bulk's_per_fOhm_m2": 2.26, "over_the_bulk's": 0.638, "over_the_bare_film's": 0.86, "quanta_with_the_chemical_potential_shifted_by_eV": {"-0.2": 24.5, "-0.1": 24.5, "+0.1": 21.9, "+0.2": 22.5}, "conductivity_over_the_bulk's_if_all_states_had_one_lifetime": 0.391}, "[001]": {"in_quanta_of_2e2_over_h_per_nm_of_width": 17.4, "per_area_of_the_cross_section_per_fOhm_m2": 1.1, "the_bulk's_per_fOhm_m2": 2.33, "over_the_bulk's": 0.472, "over_the_bare_film's": 0.692, "quanta_with_the_chemical_potential_shifted_by_eV": {"-0.2": 17.9, "-0.1": 18.5, "+0.1": 15.6, "+0.2": 17.2}, "conductivity_over_the_bulk's_if_all_states_had_one_lifetime": 0.203}}, "density_of_states_at_the_chemical_potential_per_eV_and_atom_of_the_conductor": 1.73, "the_bulk's_density_of_states": 1.38, "mean_of_the_two_faces'_work_functions_eV": 4.7, "adsorption_energy_eV_per_atom": 0.32, "moments_in_the_atoms'_spheres_muB": "none"}}, "agreement_on_the_conductance_per_area": {"[1-10]": {"range_across_methods_as_percent_of_their_mean": 4, "it_is": "below the bulk's in every method"}, "[001]": {"range_across_methods_as_percent_of_their_mean": 6, "it_is": "below the bulk's in every method"}}, "inside_the_film": {"about": "In r²SCAN. The shares of the conductance along [1-10] weigh each state by its projections on the atoms' spheres, which favour d orbitals.", "layers": 9, "spacings_of_the_top_layers_in_the_bulk_and_here_A": [[1.345, 1.597], [1.345, 1.421], [1.345, 1.317]], "the_cover": {"atoms_per_nm2": 9.8, "height_over_the_conductor's_highest_atom_A": -0.12, "bonds_within_1.25_times_its_shortest_A": {"Rh": [1.91, 1.91, 2.0, 2.0]}, "percent_of_the_conductance": 1.0}, "percent_of_the_conductance_by_layer_from_the_top": [["Rh", 9.0], ["Rh", 8.7], ["Rh", 14.0], ["Rh", 12.0], ["Rh", 10.2], ["Rh", 13.0], ["Rh", 10.0], ["Rh", 10.6], ["Rh", 11.4]]}, "structure_in_r²SCAN": {"repeat_A": [[2.6902, 0.0, 0.0], [0.0, 3.8045, 0.0]], "currents'_directions": {"[1-10]": [1.0, 0.0, 0.0], "[001]": [0.0, 1.0, 0.0]}, "atoms_A": [["Rh", 0.075, 0.005, 7.614], ["Rh", 1.42, 1.907, 8.82], ["Rh", 0.075, 0.005, 10.214], ["Rh", 1.42, 1.907, 11.554], ["Rh", 0.075, 0.005, 12.873], ["Rh", 1.42, 1.907, 14.23], ["Rh", 0.075, 0.005, 15.547], ["Rh", 1.42, 1.907, 16.968], ["Rh", 0.075, 0.005, 18.565], ["N", 0.075, 1.907, 18.447]], "their_moments_muB": [0.73, 0.42, -0.01, -0.04, -0.01, -0.15, -0.28, -0.13, -0.13, 0.0]}, "notes_on_the_results": {"doubts": ["It has moments in r²SCAN, unlike the bulk in these runs. r²SCAN tends to overestimate a metal's moments, so they may be too large or spurious.", "The methods differ by over half on the largest moment, which is part of their spread."]}, "run_times": ["r²SCAN relaxation of a bulk crystal, in VASP, 2 runs (1 atoms): 15 to 30 s each on 16 vCPUs (AMD EPYC).", "r²SCAN bands of a bulk crystal, in VASP (1 atoms): 231 s on 16 vCPUs (Intel Xeon).", "PBEsol relaxation of a bulk crystal, in VASP, 2 runs (1 atoms): 5 to 12 s each on 16 vCPUs (AMD EPYC).", "PBEsol bands of a bulk crystal, in VASP (1 atoms): 99 s on 16 vCPUs (AMD EPYC).", "RPBE relaxation of a bulk crystal, in VASP, 2 runs (1 atoms): 14 to 16 s each on 16 vCPUs (AMD EPYC).", "RPBE bands of a bulk crystal, in VASP (1 atoms): 103 s on 16 vCPUs (AMD EPYC).", "PBEsol relaxation of a film, in VASP, 10 runs (9 to 10 atoms): 65 to 1,863 s each on 16 vCPUs (AMD EPYC, Intel Xeon).", "r²SCAN relaxation of a film, in VASP, 6 runs (9 to 10 atoms): 489 to 2,157 s each on 16 vCPUs (AMD EPYC, Intel Xeon).", "r²SCAN single point of a film, in VASP, 9 runs (9 to 10 atoms): 760 to 2,124 s each on 16 vCPUs (AMD EPYC, Intel Xeon).", "r²SCAN bands of a film, in VASP, 2 runs (9 to 10 atoms): 4,309 to 4,904 s each on 16 vCPUs (AMD EPYC).", "r²SCAN single point of a bulk crystal, in VASP (1 atoms): 80 s on 16 vCPUs (AMD EPYC).", "PBEsol bands of a film, in VASP, 2 runs (9 to 10 atoms): 1,467 to 1,729 s each on 16 vCPUs (AMD EPYC, Intel Xeon).", "PBEsol single point of a film, in VASP, 3 runs (9 to 10 atoms): 378 to 1,371 s each on 16 vCPUs (AMD EPYC, Intel Xeon).", "PBEsol single point of a bulk crystal, in VASP (1 atoms): 42 s on 16 vCPUs (Intel Xeon).", "RPBE bands of a film, in VASP, 2 runs (9 to 10 atoms): 1,089 to 1,375 s each on 16 vCPUs (AMD EPYC, Intel Xeon).", "RPBE single point of a film, in VASP, 3 runs (9 to 10 atoms): 445 to 1,056 s each on 16 vCPUs (AMD EPYC, Intel Xeon).", "RPBE single point of a bulk crystal, in VASP (1 atoms): 30 s on 16 vCPUs (AMD EPYC).", "r²SCAN relaxation of a molecule, in VASP, 2 runs (2 atoms): 21 to 35 s each on 16 vCPUs (AMD EPYC).", "r²SCAN single point of a molecule, in VASP (2 atoms): 20 s on 16 vCPUs (AMD EPYC).", "PBEsol relaxation of a molecule, in VASP, 2 runs (2 atoms): 8 to 25 s each on 16 vCPUs (AMD EPYC, Intel Xeon).", "PBEsol single point of a molecule, in VASP (2 atoms): 11 s on 16 vCPUs (AMD EPYC).", "RPBE relaxation of a molecule, in VASP, 2 runs (2 atoms): 7 to 18 s each on 16 vCPUs (AMD EPYC, Intel Xeon).", "RPBE single point of a molecule, in VASP (2 atoms): 19 s on 16 vCPUs (AMD EPYC)."]}